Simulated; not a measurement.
{"material": "amorphous Al₈₀Ca₂₀ oxynitride with 5% N", "nominal_atomic_percent": {"Al": 33.81, "Ca": 8.45, "N": 2.89, "O": 54.85}, "how_its_cells_were_made": "The learned potential PET-MAD-S 1.6 cooled 6 melts of about 101 atoms (starting temperature 3200 to 3600 K) at 71 to 80 K/ps, with its pressure corrected to DFT's, to 45% of their starting temperature, and then to 300 K in a few ps. VASP, in r²SCAN+rVV10 without spin, then relaxed each glass's atoms and volume at 0 K. Springs kept the hot anions from pairing. So fast a quench leaves more disorder than a real glass has, and the composition may really crystallise or unmix.", "cell": "Number 4 of 6. One cell's values scatter about the glass's.", "atoms_in_the_cell": {"Al": 35, "Ca": 9, "N": 3, "O": 57}, "structure": {"method": "A learned potential's quench, last relaxed in r²SCAN+rVV10 by our DFT code.", "cubic_cell_side_angstrom": 10.716, "positions_angstrom": {"Al": [[6.79, 1.11, 9.35], [1.17, 4.66, 2.26], [6.47, 4.15, 7.75], [0.83, 4.2, 9.56], [0.04, 9.14, 2.12], [5.5, 6.46, 1.12], [9.81, 6.59, 3.54], [3.39, 0.43, 3.81], [5.24, 4.92, 5.59], [6.79, 5.44, 3.36], [2.74, 9.46, 10.62], [6.51, 10.57, 4.64], [9.95, 3.46, 6.94], [9.66, 8.53, 7.34], [8.27, 7.39, 1.11], [7.59, 3.05, 5.19], [5.96, 8.98, 10.35], [3.68, 5.59, 3.37], [8.92, 9.99, 10.44], [3.45, 3.82, 7.94], [2.16, 3.35, 5.17], [4.0, 8.35, 5.33], [8.29, 5.97, 6.03], [9.98, 2.35, 0.65], [4.99, 3.0, 10.44], [9.01, 0.73, 3.24], [7.57, 6.97, 8.88], [1.94, 8.76, 7.67], [8.49, 0.59, 6.8], [8.49, 4.07, 9.42], [7.47, 3.5, 1.64], [9.63, 3.32, 3.24], [5.93, 9.52, 7.47], [3.64, 0.79, 8.78], [2.91, 5.2, 0.21]], "Ca": [[4.25, 6.87, 8.52], [2.15, 1.79, 1.01], [2.84, 8.12, 2.59], [0.52, 0.36, 5.37], [0.46, 0.76, 8.81], [0.27, 7.48, 10.0], [1.28, 6.21, 5.82], [4.53, 1.66, 6.15], [5.63, 0.49, 1.74]], "N": [[7.79, 3.83, 3.49], [8.34, 4.17, 6.5], [6.19, 8.22, 8.74]], "O": [[8.78, 6.86, 10.23], [3.37, 0.42, 2.11], [5.4, 5.58, 7.18], [3.28, 6.83, 4.62], [0.75, 3.81, 6.12], [5.75, 9.22, 5.66], [6.61, 7.81, 0.77], [4.82, 6.89, 2.63], [2.46, 0.33, 9.96], [4.42, 9.32, 0.37], [9.3, 9.86, 6.24], [7.14, 10.42, 10.52], [9.75, 0.75, 10.64], [6.22, 2.54, 0.88], [8.84, 3.75, 0.37], [5.06, 4.64, 3.86], [7.18, 0.11, 7.91], [2.35, 8.32, 9.34], [6.59, 5.14, 1.52], [5.0, 3.72, 8.81], [0.35, 7.69, 3.02], [3.09, 9.52, 4.39], [6.0, 3.33, 6.11], [10.5, 10.53, 3.12], [7.36, 1.18, 5.55], [0.64, 2.61, 10.17], [2.38, 4.86, 8.9], [9.62, 1.99, 4.44], [10.08, 4.31, 8.59], [7.46, 2.68, 8.88], [9.76, 6.54, 5.25], [5.09, 0.73, 4.14], [1.42, 9.06, 1.01], [4.51, 10.54, 7.64], [2.23, 4.36, 3.76], [0.42, 2.96, 2.02], [4.32, 6.16, 10.61], [0.52, 7.7, 7.44], [9.79, 1.7, 7.23], [2.6, 5.78, 1.92], [7.26, 5.23, 8.98], [10.39, 4.99, 3.12], [1.48, 10.33, 7.22], [7.51, 10.5, 3.23], [2.98, 2.14, 7.92], [1.01, 5.24, 0.27], [8.27, 6.74, 2.72], [8.8, 2.0, 2.01], [5.05, 1.3, 9.78], [3.48, 4.09, 6.16], [9.65, 9.29, 8.99], [6.8, 6.03, 5.04], [3.29, 8.01, 6.86], [2.51, 1.64, 4.8], [3.48, 3.51, 0.43], [8.44, 7.21, 7.36], [9.32, 8.87, 1.07]]}}, "density": {"method": "The volume that VASP's r²SCAN+rVV10 gave after the learned potential's quench.", "known_error": "It was 4% from the measured density (root mean square) in 45 oxide glasses and dense films.", "g_per_cm3": 3.05}, "thermal_conductivity": {"method": "Calculated by the harmonic theory of Allen and Feldman, in r²SCAN+rVV10 without spin, by our plane-wave PAW DFT code. That relaxed the cell's atoms again at its volume, to 0.003 eV/Å, and found its force constants by perturbation theory, at 500 eV and Γ. They were interpolated to 4×4×4 wavevectors, with the long-ranged forces of the Born charges. A mode's diffusivity sums its couplings to the others by the heat flux, and we gave that sum's delta function a Gaussian's standard deviation of 1.3 meV, which is four spacings of the lower half of the modes. The modes have Bose–Einstein statistics, and the structure is frozen at every temperature. Anharmonicity, the long free paths of sound waves, any electrons' heat and a film's interfaces are left out.", "known_error": "It usually reads low, and it failed its check on films. For about 55 bulk oxide glasses at room temperature, it gave a median 0.8 of the measured value, and 0.65 to 1.1 for eight in ten. About a quarter of those were measured as diffusivities, which we multiplied by our own heat capacities. For 19 oxide and nitride films the median was 0.8 too, but that range was 0.5 to 1.6, and it predicted the changes between one laboratory's films no better than assuming none. In–Zn and In–Ga–Zn oxides read 0.45 to 0.75, and no oxide of Hf or Zr could be checked. Other temperatures are nearly unchecked, and the cold values can be much lower still, as Si₃N₄'s was at 100 K.", "at_300_k_w_per_m_k": 1.27, "along_x_y_and_z_at_300_k_w_per_m_k": [1.43, 1.13, 1.26], "by_temperature_w_per_m_k": {"100 K": 0.537, "150 K": 0.817, "200 K": 1.02, "250 K": 1.17, "300 K": 1.27, "400 K": 1.41, "500 K": 1.49, "600 K": 1.53}}, "dielectric_response": {"method": "Perturbation theory in r²SCAN+rVV10 by our DFT code, on a shifted 2×2×2 mesh, with the ions' part from the harmonic modes at Γ. One soft mode can dominate that part in a cell.", "known_error": "These weren't themselves checked against measurements. In 356 oxide cells both constants were a median 2% above those of a method in VASP, whose static constant erred by about 25% against measured oxides. That one was 1.6 to 1.8 times too high for five of nine films with much La or Zr, and only 0.4 to 0.6 of the four highest measured constants, those of Nb₂O₅, SrTa₂O₆, LaLuO₃ and a bismuth borate.", "electronic_dielectric_constant": 2.92, "static_dielectric_constant": 10.2, "mean_born_charges_e": {"Al": 2.65, "Ca": 2.37, "N": -2.15, "O": -1.88}}, "run_times": ["r²SCAN+rVV10 relaxation, perturbation theory with a field and Allen–Feldman sums in our DFT code (104 atoms): 475 s on 16 vCPUs (AMD EPYC)."]}